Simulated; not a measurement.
{"formula": "Cd2ZnS3", "space_group": "Imm2", "property": "point defect", "of": {"defect": "Li on Zn's site"}, "method": {"name": "HSE06 supercell at one k-point, with the atoms held where r²SCAN left them after a search in PBEsol, and corrected for its size", "program": "VASP 6.6.1, with our DFT code for the band gap and the permittivities, and pydefect 0.10.1 for the correction", "known_error": "Only two deep acceptors' levels were checked, which were 0.06 and 0.13 eV deeper than measured; it binds localised holes less deeply than our study in r²SCAN, by up to 2 eV in the widest gaps."}, "notes": ["Charges from +3 to −1 were calculated, in a supercell of 48 atoms whose images lie 9.9 Å apart. There, at one mean-value k-point, away from Γ, VASP relaxed 15 defect structures with PBEsol, and then, with r²SCAN, the best at each charge that the defect held. A relaxation stops, often at its first step in the second functional, once it is predicted to gain under 4 meV more in the first or 8 meV in the second, and that gain is counted. One that runs out of steps may have up to 50 meV left. The size correction (after Kumagai and Oba) uses a static permittivity of 8.9 to 9.2 by axis.", "This Li has no valence electron left to give once the defect's charge is −1, so at +1 the further holes are on the host's atoms. Only the nearest neighbours are listed, so longer bonds may be left out.", "The remaining notes are on the crystal's structure and ground state.", "The gap in r²SCAN is typically 20 to 30% too narrow, by our tests."], "caution": "Some of these results are doubtful; see the notes after them.", "structure": {"cell": {"a": 4.013, "b": 12.119, "c": 5.743}, "sites": [["Cd", "4d", 0, 0.3368, 0], ["Zn", "2a", 0, 0, 0.0013], ["S", "2b", 0, 0.5, 0.7219], ["S", "4d", 0, 0.1578, 0.7689]], "relaxed_in": "r²SCAN", "starting_structure": "a calculated one from the Alexandria database"}, "values": {"host_band_gap_eV": 2.37, "stable_charges": [1, -1], "further_charges_may_be_stable": true, "transition_levels": [{"charges": "+1/-1", "above_valence_band_eV": 0.35, "below_conduction_band_eV": 2.01}]}, "ground_state": {"method": "r²SCAN", "program": "our DFT code", "energy_above_hull_meV_per_atom": 12, "magnetic_order": "none"}, "notes_on_the_results": {"notes": ["VASP then ran HSE06 on four of the defect's structures and on the perfect cell, with the atoms held. Those are the states that were stable in r²SCAN or might become so, and the hybrid hasn't tested any other charge. The valence-band top is the perfect cell's highest level, moved by r²SCAN's step from its k-point to the true top, and the gap of 2.4 eV is HSE06's by our DFT code.", "As the Fermi level rises through the gap, the defect's charge goes from +1 to −1. (+1/−1) lies 0.35 eV above the valence-band top and 2.01 eV below the conduction-band bottom. It takes more than one electron at once (negative U), and there the charge 0 lies 0.27 eV higher by a hydrogen-like estimate.", "Counting from the valence-band top, the study from r²SCAN's energies, in the same gap, has (+1/0) at 0.20 eV; (0/−1) at 0.26 eV. That study's energy at a charge of 0 isn't plain r²SCAN's, whose self-interaction tends to spread a carrier. The trapped hole's energy is taken from its orbital, as calculated in the same structure without that carrier.", "At a charge of −1, it has 4 S at 2.38 to 2.44 Å, where Zn had 4 S at 2.33 to 2.37 Å. At a charge of +1, it has 4 S at 2.31 to 2.40 Å, where Zn had 4 S at 2.33 to 2.37 Å, and lies 0.5 Å off the site, and 2 S atoms have moved 0.9 Å off their sites, and two S have formed a bond of 2.10 Å.", "A charge of 0 came out stable in r²SCAN, and here its energy is only an estimate, so the level that skips it may be false."]}, "run_times": {"this_property": ["Our DFT code, r²SCAN single point (6 atoms, 64 k-points): 4 s on 4 vCPUs (Intel Xeon 6975P-C).", "Our DFT code, HSE06 single point (6 atoms, 72 k-points): 13 s on 16 vCPUs (AMD EPYC).", "Our DFT code, r²SCAN single point with band energies (6 atoms, 135 k-points, bands at 4 k-points): 7 s on 4 vCPUs (Intel Xeon 6975P-C).", "Our DFT code, r²SCAN DFPT Γ-point phonons, permittivity and Born charges with their ground state (6 atoms, 120 k-points, 540-point k-mesh for the density and further k-points of its own for the field's response): 2.2 min on 4 vCPUs (Intel Xeon 6975P-C).", "pydefect, finite-size charge corrections, 23 runs: 1 to 3 s each on 4 vCPUs (AMD EPYC), summing to 48 s.", "Its runs, timed or not, include those on the perfect crystal, and the semilocal search for the defect's structures."]}}